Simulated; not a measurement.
{"formula": "Y5In2Bi2", "space_group": "Cmce", "property": "dilute substitutional solute", "of": {"solute": "Al"}, "method": {"name": "r²SCAN+rVV10 supercell, relaxed in a fixed cell and corrected for its strain", "program": "dft", "known_error": "In pure non-magnetic metals, plain r²SCAN missed 22 measured heats of solution by 0.13 eV on average and up to 0.5, 32 changes of volume by 0.6 Å³ and up to 3.8, with transition metals' the worst, and 18 bindings with a vacancy by 0.07 eV and up to 0.2, and all three heats at saturation were 0.3 to 0.7 eV too high; no compound was checked; no magnet was checked in this functional."}, "notes": ["One atom of Al took the place of one of In or Bi or Y in a ferromagnetic supercell of 54 atoms that repeats every 11.6 Å, and the atoms were relaxed in the fixed cell. Each of four unlike sites was calculated.", "An element's sites are numbered in the order in which the structure lists them.", "The values leave out spin–orbit coupling."], "caution": "The crystal's structure or ground state is in some doubt; see the notes after the results.", "structure": {"cell": {"a": 15.693, "b": 8.171, "c": 8.174}, "sites": [["Y", "4a", 0, 0, 0], ["Y", "16g", 0.1327, 0.1689, 0.333], ["In", "8f", 0, 0.1289, 0.6284], ["Bi", "8d", 0.2053, 0, 0]], "relaxed_in": "r²SCAN+rVV10", "starting_structure": "a calculated one from the Alexandria database"}, "values": {"replaces": "In", "heat_of_solution_from_its_element_eV": -0.88, "chemical_potential_of_the_replaced_atom_for_that_heat_from_its_element_eV": -1.31, "heat_of_solution_at_saturation_eV": 0.01, "change_of_volume_Å3_per_solute_atom": -4.8}, "ground_state": {"method": "r²SCAN+rVV10", "program": "dft", "energy_above_hull_meV_per_atom": 0, "magnetic_order": "ferromagnetic", "kind_of_order_is_decided_in_this_method": false}, "notes_on_the_results": {"notes": ["Its heat of solution on In is −0.88 eV, counted from fcc Al (space group Fm-3m), so dissolving it gives off heat. That is for the growth of the host that favours the solute most, with a chemical potential, counted from the element at 0 K, of −1.31 eV for In, in equilibrium with solid YBi from the Materials Project and solid Y₁₀In₃Bi₃ from Alexandria. The heat would be −0.25 eV on Bi, 0.77 eV on Y1 and 1.71 eV on Y2, in the growth that favours each. So those differences needn't be site preferences. The Al prefers the site of In to that of Bi by 0.72 eV where the host is grown poorest in In, the site of In to that of Bi by 0.54 eV where it is poorest in Bi, and the site of In to that of Bi by 0.50 eV where it is poorest in Y. At saturation the heat on In is 0.01 eV, with chemical potentials, counted from the elements at 0 K, of −0.74 eV for Al and −1.15 eV for In, in equilibrium with solid Y₅Al₂Bi₂ from Alexandria. That heat depends on how stable solid Y₅Al₂Bi₂ really is, for which only a predicted structure was used. With little or no cost even then, it may dissolve far beyond the dilute limit, or form a compound that isn't listed.", "With the Al on In, relaxing moves the nearest atoms: 1 In by 0.04 Å inwards; 8 Y by 0.04 Å inwards on average. The Al ends 0.04 Å off the site, and as nearest neighbours has 1 In at 2.89 Å and 8 Y at 3.11 to 3.21 Å. By the cell's stress and the host's bulk modulus, each atom of Al would shrink the crystal by 4.8 Å³, or 17% of a mean atom's volume. The Al has next to no moment. It leaves the crystal's net moment as it is.", "On Bi the Al would change the volume by −6.6 Å³, and has 7 Y at 3.09 to 3.18 Å. On Y1 it would change the volume by −15.6 Å³, and has 4 In at 3.19 to 3.24 Å, 2 Bi at 3.23 Å and 8 Y at 3.62 Å. On Y2 it would change the volume by −3.4 Å³, ends 0.84 Å off the site, and has 3 In at 2.76 to 2.81 Å and 2 Y at 3.24 to 3.31 Å.", "No site between the atoms was calculated. Each cell was relaxed again after the Al had been pushed 0.3 Å off its place, so that no symmetry could hold it. That gained no more than 0.02 eV. A lower form may still have been missed. Zero-point motion and the entropy of vibrations are left out.", "The remaining notes are on the crystal's structure and ground state.", "The magnetic order is undecided, since a rougher run with opposed spins, which are slight within the atomic spheres, ended near or below parallel spins and wasn't followed up. DFT often gives a metal weak moments that the real one lacks, so this one's may not be real."]}, "run_times": {"this_property": ["Choice of a supercell: 2 s on 16 vCPUs (AMD EPYC).", "r²SCAN+rVV10 single point, 6 runs (spin-polarised): from 98 s (18 atoms, 288 k-points) to 19 min (54 atoms, 96 k-points) on 16 vCPUs (Intel Xeon), summing to 51 min.", "r²SCAN+rVV10 single point (54 atoms, 96 k-points, spin-polarised): 17 min on 32 vCPUs (Intel Xeon).", "r²SCAN+rVV10 relaxation in a fixed cell, 12 runs (54 atoms, 12 k-points, spin-polarised): from 56 s (4 steps) to 6.0 min (7 steps) on 16 vCPUs, summing to 39 min.", "Together these used 33 vCPU-hours.", "Its runs, timed or not, include those on the perfect crystal, but not any shared ones behind its elements' energies and its competing phases."]}}